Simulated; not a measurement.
{"formula": "GdMoO4", "space_group": "I4_1/amd", "property": "phonon spectrum", "method": {"name": "harmonic phonons by finite displacements in r²SCAN+U", "program": "Our DFT code for the forces and phonopy 4.13 for the interpolation, with our own scripts for the force constants and sums", "known_error": "In our tests of r²SCAN, 11 of 136 crystals with a measured structure had an imaginary mode, and in 7 crystals whose lowest mode was at 20i to 73i cm⁻¹, VASP's lay within 9 cm⁻¹ of it."}, "notes": ["The force constants are from frozen waves at 5 distinct wavevectors, on a superlattice that is at least 12 Å across.", "Its magnetic state has less symmetry than its space group, as has any distortion that comes with it, which can split modes, and where it makes two kinds of one named point, the softer is listed.", "The LO–TO splitting is from Born charges and ε∞ found by perturbation theory in our DFT code with PBEsol+U, on the crystal as relaxed in PBEsol+U, with a U of 4.38 eV on Mo, so the longitudinal modes and the highest frequency are less sure than the rest.", "The zone's boundary is listed only where a wave doubles the cell.", "The dispersion's lines are in the reciprocal axes of the conventional cell, and run from Γ up to the wave that doubles the primitive cell. A point with * is interpolated, which is least sure for the lowest branches, and can make a real mode imaginary. At ζ = 0 the longitudinal modes have their shift for that direction. The moments make some equivalent directions unlike. Each line is only one of those, and its indices don't say which.", "A negative frequency is an imaginary one.", "Wavevectors q are in the reciprocal axes of the conventional cell.", "The remaining notes are on the crystal's structure and ground state.", "The gap in r²SCAN+U may be too narrow, but a U on Mo or W can also open a gap in a crystal that is really a metal.", "r²SCAN+U can choose the wrong magnetic order, or give one to a crystal that really has none."], "caution": "Some of these results are doubtful; see the notes after them.", "structure": {"origin_choice": 2, "cell": {"a": 7.276, "c": 6.691}, "sites": [["Gd", "4a", 0, 0.75, 0.125], ["Mo", "4b", 0, 0.25, 0.375], ["O", "16h", 0, 0.0654, 0.189]], "relaxed_in": "r²SCAN+U (U = 2.7 eV on Mo)", "starting_structure": "a guess, made by putting other elements into another crystal's structure, and relaxing or resizing it with learned potentials"}, "values": {"has_imaginary_modes": true, "most_imaginary_frequency_cm-1": -327, "most_imaginary_at": "Γ", "highest_frequency_cm-1": 895, "optical_frequencies_at_gamma_cm-1": [-327, -199, 69, 86, 87, 114, 126, 128, 143, 144, 150, 180, 181, 184, 203, 205, 206, 251, 251, 316, 318, 351, 390, 439, 442, 651, 652, 709, 710, 754, 782, 869, 888], "frequencies_at_zone_boundary_cm-1": {"q = (1/2, 0, 1/2)": [-310, -257, 60, 70, 102, 104, 104, 107, 121, 123, 145, 150, 165, 173, 188, 190, 195, 212, 214, 230, 261, 276, 284, 298, 364, 391, 408, 463, 651, 698, 713, 719, 760, 858, 872, 885], "q = (0, 0, 1)": [-308, -283, 41, 42, 85, 86, 94, 94, 134, 135, 150, 150, 167, 168, 186, 187, 193, 193, 233, 233, 233, 234, 316, 317, 390, 390, 433, 433, 644, 645, 722, 722, 832, 832, 873, 873], "q = (1/2, 1/2, 0)": [-289, -289, 69, 69, 102, 102, 126, 126, 135, 135, 139, 139, 140, 140, 186, 186, 209, 209, 228, 228, 261, 261, 293, 293, 392, 392, 419, 419, 681, 681, 767, 767, 794, 794, 868, 868]}, "dispersion_cm-1": {"(ζ, 0, 0)": {"ζ = 0": [-327, -199, 0, 0, 0, 69, 86, 87, 114, 126, 128, 143, 144, 150, 180, 184, 203, 205, 206, 244, 251, 270, 316, 318, 351, 390, 439, 442, 651, 709, 710, 754, 782, 801, 869, 888], "ζ = 1/2*": [-320, -253, 40, 53, 75, 90, 118, 120, 122, 123, 132, 151, 157, 160, 186, 191, 191, 193, 224, 235, 240, 271, 294, 321, 371, 403, 417, 436, 649, 700, 716, 759, 795, 822, 868, 878], "ζ = 1": [-308, -283, 41, 42, 85, 86, 94, 94, 134, 135, 150, 150, 167, 168, 186, 187, 193, 193, 233, 233, 233, 234, 316, 317, 390, 390, 433, 433, 644, 645, 722, 722, 832, 832, 873, 873]}, "(ζ, ζ, 0)": {"ζ = 0": [-327, -199, 0, 0, 0, 69, 86, 87, 114, 126, 128, 143, 144, 150, 181, 184, 203, 205, 206, 244, 251, 270, 316, 318, 351, 390, 439, 442, 651, 709, 710, 754, 782, 801, 869, 888], "ζ = 1/4*": [-319, -237, 35, 61, 78, 80, 100, 104, 106, 131, 143, 144, 145, 161, 176, 186, 202, 213, 215, 240, 244, 274, 299, 312, 363, 398, 424, 435, 660, 700, 742, 761, 776, 805, 868, 881], "ζ = 1/2": [-289, -289, 69, 69, 102, 102, 126, 126, 135, 135, 139, 139, 140, 140, 186, 186, 209, 209, 228, 228, 261, 261, 293, 293, 392, 392, 419, 419, 681, 681, 767, 767, 794, 794, 868, 868]}, "(0, 0, ζ)": {"ζ = 0": [-327, -199, 0, 0, 0, 69, 86, 87, 114, 126, 128, 143, 144, 150, 180, 181, 203, 205, 206, 251, 251, 257, 316, 318, 351, 408, 439, 442, 651, 652, 709, 710, 782, 861, 869, 888], "ζ = 1/2*": [-310, -252, 45, 46, 66, 67, 98, 104, 104, 128, 147, 171, 171, 174, 183, 184, 184, 214, 214, 216, 276, 276, 290, 291, 356, 394, 411, 480, 649, 649, 713, 713, 761, 862, 878, 893], "ζ = 1": [-308, -283, 41, 42, 85, 86, 94, 94, 134, 135, 150, 150, 167, 168, 186, 187, 193, 193, 233, 233, 233, 234, 316, 317, 390, 390, 433, 433, 644, 645, 722, 722, 832, 832, 873, 873]}}, "density_of_states": {"bin_width_cm-1": 50, "percent_of_modes": [1, 10, 16, 14, 10, 7, 3, 5, 5, 1, 0, 0, 0, 5, 5, 3, 2, 7], "percent_imaginary": 5.6}, "mean_frequency_cm-1": null, "zero_point_energy_meV_per_atom": null, "vibrational_entropy_J_per_K_mol_atoms": null, "isochoric_heat_capacity_J_per_K_mol_atoms": null}, "ground_state": {"method": "r²SCAN+U", "program": "our DFT code", "energy_above_hull_meV_per_atom": 116, "magnetic_order": "antiferromagnetic"}, "notes_on_the_results": {"notes": ["There are imaginary modes at 5 of the 5 wavevectors that were calculated. The lowest calculated mode is 327i cm⁻¹ at Γ. It has 100% of its kinetic energy on O, and moves the atoms mostly perpendicular to c. O moves furthest. So the crystal, as calculated, would distort at 0 K.", "The optical frequencies at Γ are without the shift of the longitudinal modes, which takes none above the highest.", "The sums over the modes don't count as values, since they need every mode to be real. With every imaginary mode, which is 5.6% of all, taken as a real one of the same size, the sums over the zone give a mean frequency of 336 cm⁻¹, a zero-point energy of 62.5 meV per atom, and at 298 K an entropy of 23.4 and a heat capacity of 19.5 J/(K·mol of atoms). The lowest gap in the spectrum runs from 321 to 351 cm⁻¹.", "The forces are those of its calculated antiferromagnetic order at 0 K."]}, "run_times": {"this_property": ["Our DFT code, r²SCAN+U single point, 51 runs (spin-polarised): from 26 s (24 atoms, 180 k-points) to 6.3 min (48 atoms, 90 k-points) on 16 vCPUs, summing to 2.2 h.", "Our DFT code, PBEsol+U single point, 4 runs (24 atoms, spin-polarised): from 15 s (3×3×3 k-mesh, light settings) to 23 s (36 k-points) on 4 vCPUs (AMD EPYC), summing to 72 s.", "Our DFT code, PBEsol+U single point, 2 runs (24 atoms, spin-polarised): 17 s (120 k-points) and 19 s (128 k-points) on 16 vCPUs (AMD EPYC).", "Our DFT code, PBEsol+U search for the lowest filling of the orbitals, 2 runs (24 atoms, 8 k-points, spin-polarised, light settings): 22 s to 2.7 min each on 4 vCPUs (AMD EPYC).", "Our DFT code, PBEsol+U relaxation (24 atoms, 48 k-points, spin-polarised, 6 steps): 28 s on 16 vCPUs (AMD EPYC).", "Our DFT code, PBEsol+U single point with band energies, 2 runs (24 atoms, 120 k-points, spin-polarised): 14 s (bands at 17 k-points) and 29 s (bands at 93 k-points) on 16 vCPUs (AMD EPYC).", "Our DFT code, PBEsol+U DFPT permittivity and Born charges with their ground state (24 atoms, 120 k-points, 480-point k-mesh for the field's response in a reduced basis, spin-polarised): 12 min on 32 vCPUs (AMD EPYC).", "phonopy, phonon spectrum and thermal properties from given force constants (12 atoms): 6 s on 4 vCPUs (AMD EPYC).", "phonopy, phonon density of states from given force constants (12 atoms): 4 s on 4 vCPUs (AMD EPYC).", "phonopy, phonon dispersion from given force constants (12 atoms): 1 s on 4 vCPUs (AMD EPYC).", "Together these used 42 vCPU-hours."]}}